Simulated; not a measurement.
{"formula": "MgCoFe4O8", "space_group": "R3m", "property": "effective masses", "method": {"name": "r²SCAN+U without spin–orbit coupling or phonons, as the bare bands' conductivity masses, averaged over each edge's carriers at 300 K", "program": "The DFT code and BoltzTraP2 26.3.1", "known_error": "We have no test on magnets, whose masses depend strongly on the functional and the U."}, "notes": ["A carrier's mass is the harmonic mean over directions.", "The distance to the next band is the least at one k-point, among the states within 0.1 eV of the edge.", "A density-of-states mass is that of one band with both spins which would hold as many carriers.", "The moments are held in their order, which a real crystal may have lost at 300 K. Another order, even of nearly the same energy, can halve or double a heavy mass.", "These masses can depend strongly on the U, and with the same U two codes differed by a quarter in one of our tests. Real carriers in such a crystal may hop as small polarons, which are left out.", "Coordinates of k are in the reciprocal axes of the conventional cell.", "The remaining notes are on the crystal's structure and ground state.", "In our tests on oxides, the gap in r²SCAN with a U missed measured ones by 0.5 eV on average, and was about as often too wide as too narrow.", "r²SCAN+U can choose the wrong magnetic order, or give one to a crystal that really has none."], "caution": "Some of these results are doubtful; see the notes after them.", "values": {"electron_mass_mₑ": 2.6, "electron_masses_by_direction_mₑ": {"in the ab plane": 1.9, "along c": 8.4}, "electron_density_of_states_mass_mₑ": 2.8, "effective_density_of_conduction_states_at_300_K_per_cm3": 1.2e+20, "conduction_bottom_at": "Γ", "distance_to_the_next_conduction_band_of_its_spin_eV": 0.0, "distance_to_the_conduction_bottom_of_the_other_spin_eV": 0.43, "hole_mass_mₑ": 2.0, "hole_masses_by_direction_mₑ": {"in the ab plane": 2.0, "along c": 2.2}, "hole_density_of_states_mass_mₑ": 3.0, "effective_density_of_valence_states_at_300_K_per_cm3": 1.3e+20, "valence_top_at": "zone-boundary point k = (0, 0.5, 1)", "distance_to_the_next_valence_band_of_its_spin_eV": 0.43, "distance_to_the_valence_top_of_the_other_spin_eV": 0.78}, "structure": {"cell": {"a": 5.946, "c": 14.593}, "sites": [["Mg", "3a", 0, 0, 0], ["Co", "3a", 0, 0, 0.3772], ["Fe", "3a", 0, 0, 0.6217], ["Fe", "9b", 0.1691, 0.8309, 0.8318], ["O", "3a", 0, 0, 0.2417], ["O", "3a", 0, 0, 0.7538], ["O", "9b", 0.1545, 0.8455, 0.0888], ["O", "9b", 0.1745, 0.8255, 0.5783]], "relaxed_in": "r²SCAN+U (U = 2.3 eV on Co and 2.5 eV on Fe)", "starting_structure": "a calculated one from the Materials Project"}, "ground_state": {"method": "r²SCAN+U", "program": "dft", "energy_above_hull_meV_per_atom": 13, "magnetic_order": "ferrimagnetic"}, "notes_on_the_results": {"notes": ["Two bands of one spin meet at the conduction bottom."]}, "run_times": {"this_property": ["r²SCAN+U single point with band energies, 5 runs (14 atoms, 320 k-points, spin-polarised): from 18 s (bands at 44 k-points) to 48 s (bands at 320 k-points) on 16 vCPUs (AMD EPYC), summing to 3.2 min.", "BoltzTraP2, band interpolation and Boltzmann transport (14 atoms, 7 bands, 536 irreducible k-points): 8 s on 4 vCPUs (Intel Xeon).", "Together these used 51 vCPU-minutes."]}}